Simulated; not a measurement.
{"formula": "BiGaAl2S6", "space_group": "C2/c", "property": "spin–orbit splittings at the band edges", "method": {"name": "r²SCAN with spin–orbit coupling", "program": "dft", "known_error": "In our tests on 11 semiconductors with no atom heavier than tellurium, r²SCAN's split-off energies were typically 5% under the measured ones (in Carrier and Wei, arXiv:cond-mat/0403409), while its gaps are usually too narrow, and its spin splittings have had only one test against measurement (Sakano et al., arXiv:1205.3005)."}, "notes": ["The bands, and so the gap, were made self-consistent with spin–orbit coupling, with no atom moved.", "The crystal has an inversion, which with time reversal keeps every level twofold, so no band's spins are split.", "Coordinates of k are in the reciprocal axes of the conventional cell.", "The remaining notes are on the crystal's structure and ground state.", "Without spin–orbit coupling, the gap in r²SCAN+rVV10 of a compound of Pb, Bi or Po can be far wider than the real one, as it is in PbTe and Bi₂Te₃.", "With spin–orbit coupling a gap in r²SCAN+rVV10 is usually too narrow, so it needn't be nearer the real one than the gap without."], "values": {"r²SCAN_gap_without_the_coupling_eV": 2.47, "r²SCAN_gap_with_the_coupling_eV": 1.92, "valence_top_at": "zone-boundary point k = (0, 1, 0)", "conduction_bottom_at": "near k = (0.38, 0, −0.02)", "valence_spin_splitting_meV": 0, "valence_spin_splitting_coefficient_α_eV_Å": 0, "conduction_spin_splitting_meV": 0, "conduction_spin_splitting_coefficient_α_eV_Å": 0}, "structure": {"cell": {"a": 12.534, "b": 12.477, "c": 6.73, "beta": 112.03}, "sites": [["Bi", "4e", 0, 0.0899, 0.25], ["Ga", "4e", 0, 0.8161, 0.25], ["Al", "8f", 0.0802, 0.4148, 0.1289], ["S", "8f", 0.1195, 0.43, 0.4915], ["S", "8f", 0.1253, 0.2528, 0.0636], ["S", "8f", 0.1287, 0.0685, 0.688]], "relaxed_in": "r²SCAN+rVV10", "starting_structure": "a calculated one from the Alexandria database"}, "ground_state": {"method": "r²SCAN+rVV10", "program": "dft", "energy_above_hull_meV_per_atom": 82, "magnetic_order": "none"}, "notes_on_the_results": {"notes": ["Without the coupling, neither edge is a threefold level that lies clear of the other bands, so no split-off energy is given."]}, "run_times": {"this_property": ["r²SCAN single point (20 atoms, 24 k-points): 11 s on 4 vCPUs (AMD EPYC).", "r²SCAN single point (20 atoms, 90 k-points): 9 s on 16 vCPUs (AMD EPYC).", "r²SCAN single point with band energies (20 atoms, 24 k-points, bands at 68 k-points): 17 s on 16 vCPUs (AMD EPYC).", "r²SCAN single point with band energies (20 atoms, 24 k-points, bands at 10 k-points): 18 s on 4 vCPUs (AMD EPYC).", "r²SCAN+SOC single point with band energies (20 atoms, 24 k-points, with a search for the band edges over many further k-points): 22 s on 16 vCPUs (AMD EPYC).", "Together these used 15 vCPU-minutes."]}}